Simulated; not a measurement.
{"formula": "Rb2NaHgF6", "space_group": "I4/mmm", "property": "orbital make-up of the electronic states", "method": {"name": "r²SCAN, with Löwdin's projections of the states", "program": "our DFT code", "known_error": "In our tests on 61 crystals, our DFT code and VASP agreed within 0.05 eV on a centre and 1 point on a share nine times in ten, but another choice of orbitals often changes a share by 10 to 60% of itself, and typically moves a centre by 0.1 eV, or by 0.3 for an early metal's d and 0.7 for a metal's p."}, "notes": ["Our DFT code projects the states on free atoms' orbitals, made orthogonal by Löwdin's method, and our own script averages over energy, so counts and shares are approximate.", "A shell's centre is the mean energy of the middle 80% of its filled states, over all its element's atoms, and its marks are the means around their 10% and 90% points. Its count includes its share of the bonds, so a formally empty shell has one too.", "What a shell has below the lowest energy that is counted, as in the 2s bands of N, O and F, is left out, so its count can be short.", "Energies are from the valence-band top, and states are counted down to −12 eV, or −17 for Rb 4p and Hg 5d. A shell may have gaps between its marks, so its centre is a mean and needn't be a level. Weight in a distant band can pull a mark far out, and the centre too.", "The shares of the highest filled and the lowest empty state are means over any states that are degenerate with them. Those within 0.3 eV can differ, since a flatter band nearby can outweigh that state.", "The rest of the states lies in shells that aren't named, such as most elements' outer s, or in no orbital, as between the atoms. Most metals' empty p shells aren't projected on, so their neighbours' counts and shares take in part of that weight.", "These states are calculated without spin–orbit coupling, which would split Hg 5d and Rb 4p.", "The remaining notes are on the crystal's structure and ground state.", "r²SCAN can choose the wrong magnetic order, or give one to a crystal that really has none."], "caution": "The crystal's structure or ground state is in some doubt; see the notes after the results.", "values": {"filled_shells": {"Rb 4p": {"electrons_per_atom": 6.0, "centre_eV": -8.14, "lower_mark_eV": -8.3, "upper_mark_eV": -8.0}, "Hg 5d": {"electrons_per_atom": 9.5, "centre_eV": -5.26, "lower_mark_eV": -6.6, "upper_mark_eV": -1.5}, "F 2p": {"electrons_per_atom": 5.7, "centre_eV": -2.25, "lower_mark_eV": -4.7, "upper_mark_eV": -0.9}}, "shares_within_0.3_eV_of_the_valence_band_top_percent": {"F 2p": 76, "Hg 5d": 22, "the rest": 2}, "shares_within_0.3_eV_of_the_conduction_band_bottom_percent": {"F 2p": 64, "Hg 5d": 34, "the rest": 2}, "shares_of_the_highest_filled_state_percent": {"F 2p": 77, "Hg 5d": 22, "the rest": 1}, "shares_of_the_lowest_empty_state_percent": {"F 2p": 60, "Hg 5d": 36, "the rest": 4}, "other_spins_edge_below_the_valence_band_top_eV": 0.23, "other_spins_edge_above_the_conduction_band_bottom_eV": 4.06, "top_and_bottom_have_opposite_spins": false}, "structure": {"cell": {"a": 6.104, "c": 9.079}, "sites": [["Rb", "4d", 0, 0.5, 0.25], ["Na", "2a", 0, 0, 0], ["Hg", "2b", 0, 0, 0.5], ["F", "4e", 0, 0, 0.2435], ["F", "8h", 0.2581, 0.2581, 0]], "relaxed_in": "r²SCAN", "starting_structure": "a calculated one from the Alexandria database"}, "ground_state": {"method": "r²SCAN", "program": "our DFT code", "energy_above_hull_meV_per_atom": 0, "magnetic_order": "ferromagnetic", "kind_of_order_is_decided_in_this_method": false}, "notes_on_the_results": {"notes": ["The highest energy at which Rb 4p holds most of the states is −7.93 eV, and the next band begins 0.70 eV above that.", "The remaining notes are on the crystal's structure and ground state.", "The crystal's relaxation began in space group Fm-3m with 10 atoms in the primitive cell, and didn't keep that symmetry.", "The magnetic order is undecided, since the lowest states are too close to rank with confidence.", "The gap depends on the order: in r²SCAN and on the same k-points, another state, with opposed spins and no net moment, has a gap that is 0.20 eV wider.", "In r²SCAN, a gap as narrow as this crystal's is often half the real one, or less."]}, "run_times": {"this_property": ["Our DFT code, r²SCAN single point with density of states (10 atoms, 7×7×7 k-mesh, 12×12×12 k-mesh for the density of states, spin-polarised): 34 s on 16 vCPUs (Intel Xeon)."]}}